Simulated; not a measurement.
{"formula": "Sr5Cd3", "space_group": "I4/mcm", "property": "altermagnetism and spin splitting", "method": {"name": "r²SCAN", "program": "dft", "known_error": "Its classing of a given order agreed with a second analysis for all 137 antiferromagnets in our tests, so it is as sure as the calculated order and structure."}, "notes": ["The remaining notes are on the crystal's structure and ground state.", "r²SCAN can give a metal moments that are too large, or that the real one lacks, and can choose the wrong order."], "values": {"is_altermagnet": false, "largest_spin_moment_within_a_sphere_μB": 0.24}, "structure": {"cell": {"a": 8.737, "c": 16.533}, "sites": [["Sr", "4c", 0, 0, 0], ["Sr", "16l", 0.1699, 0.6699, 0.1472], ["Cd", "4a", 0, 0, 0.25], ["Cd", "8h", 0.3798, 0.8798, 0]], "relaxed_in": "r²SCAN", "starting_structure": "a measured one from the Crystallography Open Database"}, "ground_state": {"method": "r²SCAN", "program": "dft", "energy_above_hull_meV_per_atom": 3, "magnetic_order": "antiferromagnetic"}, "notes_on_the_results": {"notes": ["In the calculated order, spins are opposed in half of the Cd1–Cd1 pairs at 6.18 Å and in all at 8.27 Å. An element's sites are numbered as they come in the structure. The real crystal's pattern can be another.", "It isn't an altermagnet, since a translation takes one spin's atoms to the other's, which makes the two spins' bands the same at every k-point. None of the orders that were searched is one."]}}